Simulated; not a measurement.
{"subject": "A step of wet etching: the Sc–O bond of Sc(OH)₂(H₂O)–OSi(OH)₃, attacked in water by H₃PO₄, with 3 further water molecules", "context": "The cluster is a free molecule that stands for one site of a silicate of Sc, with no lattice to hold it. A metal starts with at most four neighbours here, fewer than it has in many solids, and so may react far more easily than its film. Its levels include its uptake of water, which is taken to be fast, so they aren't like for like with a nonmetal's. It can take up only the case's own few waters, which it shares with any second metal, so it may still have too few. The etchant is met in hot phosphoric acid. Clusters and etchants are crossed systematically, so this needn't be a workable etch, and one step's rate isn't a film's etch rate.", "cluster_smiles": "O[Si](O)(O)[O:2][Sc:1]([OH])([OH])<-[OH2]", "etchant_smiles": "[OH:3]P(O)(O)=O", "numbered_atoms": "1 is the centre, 2 leaves it, and 3 or an atom like it attacks. Protons on N, O, S and halogens are free to move, so the names are of the starting forms.", "total_charge": 0, "method": {"search": "A learned potential (OrbMol-v2), with a correction for the solvent that we fitted to DFT, searched at random for the complexes, intermediates and saddles, with protons passing directly or by way of the other molecules. It kept only paths on which the named etchant breaks the named bond, though a water may bind the centre too, and which leave the cluster's other bonds whole. So an attack by another of the molecules, on another bond or on a capping group may be faster. It also left out structures with a further bridge to a metal, which can be much lower. Most of that search ran on a quicker network that we taught to copy the potential, which then refined the lowest. A second search tried more of the waters on each metal, and other ways of sharing them and their protons, at the minima and saddles of the likelier paths, and a third did so again at those that then seemed to decide the barrier. DFT converged those that seemed clearly lower, and ωB97M-V chose among them. B3LYP-D4 binds each of a metal's ligands about 10 kJ/mol more weakly than ωB97M-V. That, and its liking for H₃O⁺, were then allowed for in choosing those forms, the paths and the side wells. All structures are closed shells, so no path by way of radicals, or of the solid's own electrons and holes, was searched.", "structures_and_vibrations": "B3LYP-D4 in PySCF, in a C-PCM continuum of water with SMD's radii (but at least 2 Å for metals), then converged the lowest candidates, followed each saddle downhill to both its ends by relaxations in short steps, and gave the vibrations, by differences of its forces. Its basis is def2-SVP on H to F, and def2-TZVP on heavier atoms without the main groups' f functions, with diffuse functions on N, chalcogens and halogens. Every structure, vibration and energy here is from DFT or beyond. ", "energies": "Final energies are single points by PySCF, in the def2-TZVPD basis with density fitting, in SMD's continuum of water at 25 °C, with SMD18's radii for Br and I and at least 2 Å for each metal. Elements past Kr have def2's scalar-relativistic core potentials, and there is no other relativity, no spin–orbit coupling and no counterpoise correction. The second continuum is C-PCM, with 1.2 times the van der Waals radii (1.32 Å for H, and at least 2.4 Å for metals) and no surface tensions. The values in a vacuum are on the same structures. There most ions with two or more negative charges don't bind their last electrons, which only the basis holds in. CCSD(T) is a composite estimate of its basis limit in a vacuum, with ωB97M-V's solvation energy added: Hartree–Fock in quadruple zeta, MP2's correlation extrapolated from triple and quadruple zeta (both by PySCF), and Psi4's DLPNO-CCSD(T) less its local MP2 in triple zeta, with its normal cut-offs, but for a tight one on pairs and looser ones on triples. The bases are jun-cc-pV(n+d)Z for H, B to F and Al to Cl, cc-pwCVnZ for the d block, and aug-cc-pwCVnZ less its highest diffuse shell for the heavier p block, with core potentials from Cu on. The d block's outer cores and the heavier p block's d shells are correlated, and other cores are frozen. On 14 small reactions of ours, the local approximation was 0.014 eV (0.6% of their mean size) from canonical CCSD(T) on average, and at most 0.04 eV (3%), and bound every complex a little too weakly.", "charges_and_bond_orders": "Charges, Wiberg's bond orders (both in intrinsic atomic orbitals) and frontier levels are ωB97M-V's in SMD. Atoms are numbered by their lines in that point's own structure, and angles are in degrees.", "free_energies": "A free energy adds to each method's energy the zero-point and thermal terms of a rigid rotor and harmonic oscillator, with Grimme's free-rotor entropy for soft modes, at 1 mol/L. Each state is the lowest arrangement that was found for it, with no symmetry number or entropy of conformers, so values are for one bond. Changes of conformer and of hydrogen bonds, the moves of protons away from an intermediate's centre or within the reactants' and products' complexes, and a metal's uptake of water are all taken to be fast.", "barriers_and_rates": "The barrier is the largest rise in free energy along the path, from the separate reactants, their complex, or any intermediate that is reached before that rise's top. B3LYP-D4, with estimated thermal terms, judges which minima off the path are so reached. But where such a minimum seemed deep enough to raise the barrier, and its way in lay within about 30 kJ/mol of that top, ωB97M-V at 25 °C settles it for all methods. Every method's barrier is along the path that is lowest by ωB97M-V, which needn't be its own lowest. Rates are Eyring's, with no tunnelling or recrossing. The continuum is that of pure water at 25 °C at every temperature, which is a rough stand-in for a hot or concentrated bath, and its own entropy is counted in the energy. Bringing molecules together costs a gas's entropy here, so a barrier from the separate reactants probably grows too fast with temperature, by roughly 15 kJ/mol in 100 K, and these rates give no reliable activation energy."}, "known_errors": "These calculations missed their check against measurements, in every method. On 31 measured rates of molecules in water, ωB97M-V's barriers are 13 kJ/mol (17%) off on average, which is over a hundredfold in rate. It orders 49 of 53 clearly different pairs of molecules' rates rightly, but its differences are about as far off as the measured ones are large. Against 19 etch rates of Si, Ge and their compounds, each taken as one site's barrier, it's 27 kJ/mol (30%) off, and orders only 16 of 21 clear pairs rightly, so it doesn't predict selectivities. Its 22 activation energies are 30 kJ/mol (51%) too low on average. No molecule tested an oxidation, fluoride's attack on Si, or any bond of Si or Ge but Si–O, and nothing tested HfO₂, ZrO₂, a low-k film or any III–V compound but AlN. For metals, ωB97M-V's barriers are 15 kJ/mol (29%) too low on average for eight exchanges on dissolved Al and Ga. Against nine etch rates of metals' oxides they are 44 (54%) too low, and order only 8 of 14 clear pairs rightly. In our own tests, three new searches in place of the one, with an earlier and less thorough way of following them up, moved 102 barriers by 4 kJ/mol (6%) on average, 13 of them by over 10, and by at most 26. Converging and vibrating the structures again in a triple-zeta basis on every atom moved 21 smaller cases' barriers by 1.2 kJ/mol (1.4%) on average, and by at most 4. The forces leave out the grid's response. Adding it, on a finer grid, moved 34 structures' free energies by 0.3 kJ/mol on average (0.4% of a typical barrier), and by at most 3.", "separate_reactants": {"about": "The zero of every level is the cluster alone at 1 mol/L, and the etchant together with its waters at 1 mol/L, each in the continuum. Its metal has taken up no more water there, so the other levels include any that it then binds.", "cluster": {"centre": "Sc6", "centre's_charge": 1.48, "centre's_neighbours": [{"atoms": "Sc6–O5", "group": "O(Si), which leaves", "length_ang": 1.986, "bond_order": 0.64, "charge": -1.02, "hydrogen_bonds_accepted": 0}, {"atoms": "Sc6–O7", "group": "OH", "length_ang": 1.944, "bond_order": 0.8, "charge": -0.92, "hydrogen_bonds_accepted": 0, "angle_from_the_leaving_atom": 112}, {"atoms": "Sc6–O8", "group": "OH", "length_ang": 1.941, "bond_order": 0.8, "charge": -0.92, "hydrogen_bonds_accepted": 0, "angle_from_the_leaving_atom": 113}, {"atoms": "Sc6–O9", "group": "OH₂", "length_ang": 2.166, "bond_order": 0.34, "charge": -0.72, "hydrogen_bonds_accepted": 0, "angle_from_the_leaving_atom": 92}], "highest_filled_eV": -10.788, "lowest_empty_eV": 0.459}, "etchant_with_its_waters": {"molecules": "H₃PO₄ + 3 H₂O", "highest_filled_eV": -11.023, "imaginary_modes_counted_as_real_per_cm": ["14i"]}}, "mechanism": "binding first: the metal takes a new group, beside its waters or in place of one, and the bond breaks afterwards", "lowest_path_found": [{"point": "the reactants' complex", "molecules": "ScSiH₁₃O₉²⁺ + HPO₄²⁻ + H₂O", "free_energy_at_25_C_kJ_per_mol": {"ωB97M-V": -88.1, "PBE0-D3(BJ)": -82.8, "r²SCAN-D4": -92.3, "LC-ωPBE-D3(BJ)": -86.5, "ωB97M-V in C-PCM": -78.0}, "energy_without_thermal_terms_by_ωB97M-V_kJ_per_mol": -179.5, "centre": "Sc6", "centre's_charge": 1.45, "centre's_neighbours": [{"atoms": "Sc6–O5", "group": "O(Si), which leaves", "length_ang": 1.949, "bond_order": 0.76, "charge": -0.97, "hydrogen_bonds_accepted": 0}, {"atoms": "Sc6–O7", "group": "OH₂", "length_ang": 2.2, "bond_order": 0.33, "charge": -0.73, "hydrogen_bonds_accepted": 0, "angle_from_the_leaving_atom": 170}, {"atoms": "Sc6–O8", "group": "OH₂", "length_ang": 2.182, "bond_order": 0.35, "charge": -0.69, "hydrogen_bonds_accepted": 0, "angle_from_the_leaving_atom": 97}, {"atoms": "Sc6–O9", "group": "OH₂", "length_ang": 2.194, "bond_order": 0.34, "charge": -0.69, "hydrogen_bonds_accepted": 0, "angle_from_the_leaving_atom": 101}, {"atoms": "Sc6–O15", "group": "OH₂", "length_ang": 2.16, "bond_order": 0.37, "charge": -0.73, "hydrogen_bonds_accepted": 0, "angle_from_the_leaving_atom": 89}, {"atoms": "Sc6–O16", "group": "OH₂", "length_ang": 2.142, "bond_order": 0.4, "charge": -0.72, "hydrogen_bonds_accepted": 0, "angle_from_the_leaving_atom": 91}], "imaginary_modes_counted_as_real_per_cm": ["26i"]}, {"point": "saddle 1", "what": "Between the two ends of its descents, Sc6–O14 forms.", "unstable_mode_per_cm": "103i", "that_mode_mostly_changes": ["Sc6–O14"], "free_energy_at_25_C_kJ_per_mol": {"ωB97M-V": -67.6, "PBE0-D3(BJ)": -58.1, "r²SCAN-D4": -70.1, "LC-ωPBE-D3(BJ)": -64.5, "ωB97M-V in C-PCM": -60.7}, "energy_without_thermal_terms_by_ωB97M-V_kJ_per_mol": -160.8, "centre": "Sc6", "centre's_charge": 1.42, "centre's_neighbours": [{"atoms": "Sc6–O5", "group": "O(Si), which leaves", "length_ang": 1.932, "bond_order": 0.79, "charge": -0.96, "hydrogen_bonds_accepted": 0}, {"atoms": "Sc6–O7", "group": "OH₂", "length_ang": 2.2, "bond_order": 0.32, "charge": -0.73, "hydrogen_bonds_accepted": 0, "angle_from_the_leaving_atom": 172}, {"atoms": "Sc6–O8", "group": "OH₂", "length_ang": 2.217, "bond_order": 0.34, "charge": -0.69, "hydrogen_bonds_accepted": 0, "angle_from_the_leaving_atom": 96}, {"atoms": "Sc6–O9", "group": "OH₂", "length_ang": 2.209, "bond_order": 0.34, "charge": -0.69, "hydrogen_bonds_accepted": 0, "angle_from_the_leaving_atom": 100}, {"atoms": "Sc6–O14", "group": "O(P)", "length_ang": 2.851, "bond_order": 0.12, "charge": -1.02, "hydrogen_bonds_accepted": 2, "angle_from_the_leaving_atom": 91}, {"atoms": "Sc6–O15", "group": "OH₂", "length_ang": 2.209, "bond_order": 0.33, "charge": -0.73, "hydrogen_bonds_accepted": 0, "angle_from_the_leaving_atom": 93}, {"atoms": "Sc6–O16", "group": "OH₂", "length_ang": 2.179, "bond_order": 0.36, "charge": -0.72, "hydrogen_bonds_accepted": 0, "angle_from_the_leaving_atom": 90}]}, {"point": "intermediate 1", "what": "an intermediate with the bond whole, and a new group other than water on the metal", "molecules": "ScSiH₁₂PO₁₂ + 2 H₂O", "free_energy_at_25_C_kJ_per_mol": {"ωB97M-V": -121.5, "PBE0-D3(BJ)": -115.2, "r²SCAN-D4": -122.1, "LC-ωPBE-D3(BJ)": -118.9, "ωB97M-V in C-PCM": -126.4}, "energy_without_thermal_terms_by_ωB97M-V_kJ_per_mol": -208.3, "centre": "Sc6", "centre's_charge": 1.37, "centre's_neighbours": [{"atoms": "Sc6–O5", "group": "O(Si), which leaves", "length_ang": 1.949, "bond_order": 0.74, "charge": -0.97, "hydrogen_bonds_accepted": 0}, {"atoms": "Sc6–O7", "group": "OH₂", "length_ang": 2.26, "bond_order": 0.28, "charge": -0.71, "hydrogen_bonds_accepted": 0, "angle_from_the_leaving_atom": 169}, {"atoms": "Sc6–O8", "group": "OH₂", "length_ang": 2.185, "bond_order": 0.35, "charge": -0.72, "hydrogen_bonds_accepted": 0, "angle_from_the_leaving_atom": 95}, {"atoms": "Sc6–O9", "group": "OH₂", "length_ang": 2.226, "bond_order": 0.31, "charge": -0.7, "hydrogen_bonds_accepted": 0, "angle_from_the_leaving_atom": 89}, {"atoms": "Sc6–O10", "group": "O(P)", "length_ang": 2.005, "bond_order": 0.61, "charge": -0.96, "hydrogen_bonds_accepted": 0, "angle_from_the_leaving_atom": 99}, {"atoms": "Sc6–O16", "group": "OH₂", "length_ang": 2.17, "bond_order": 0.36, "charge": -0.72, "hydrogen_bonds_accepted": 0, "angle_from_the_leaving_atom": 97}]}, {"point": "saddle 2", "what": "Between the two ends of its descents, H32 moves from O17 to O5.", "unstable_mode_per_cm": "604i", "that_mode_mostly_changes": ["O5–H32", "O17–H32"], "free_energy_at_25_C_kJ_per_mol": {"ωB97M-V": -79.3, "PBE0-D3(BJ)": -76.4, "r²SCAN-D4": -88.7, "LC-ωPBE-D3(BJ)": -79.5, "ωB97M-V in C-PCM": -87.2}, "energy_without_thermal_terms_by_ωB97M-V_kJ_per_mol": -160.3, "centre": "Sc6", "centre's_charge": 1.34, "centre's_neighbours": [{"atoms": "Sc6–O5", "group": "O(Si), which leaves", "length_ang": 2.198, "bond_order": 0.34, "charge": -0.96, "hydrogen_bonds_accepted": 1}, {"atoms": "Sc6–O7", "group": "OH₂", "length_ang": 2.228, "bond_order": 0.3, "charge": -0.72, "hydrogen_bonds_accepted": 0, "angle_from_the_leaving_atom": 80}, {"atoms": "Sc6–O8", "group": "OH", "length_ang": 1.949, "bond_order": 0.84, "charge": -0.88, "hydrogen_bonds_accepted": 0, "angle_from_the_leaving_atom": 168}, {"atoms": "Sc6–O9", "group": "OH₂", "length_ang": 2.185, "bond_order": 0.36, "charge": -0.71, "hydrogen_bonds_accepted": 0, "angle_from_the_leaving_atom": 85}, {"atoms": "Sc6–O12", "group": "O(P)", "length_ang": 2.043, "bond_order": 0.56, "charge": -0.98, "hydrogen_bonds_accepted": 0, "angle_from_the_leaving_atom": 90}, {"atoms": "Sc6–O15", "group": "OH₂", "length_ang": 2.218, "bond_order": 0.32, "charge": -0.72, "hydrogen_bonds_accepted": 0, "angle_from_the_leaving_atom": 89}], "other_changing_bonds": [{"atoms": "O5–H32", "length_ang": 1.244, "bond_order": 0.38}, {"atoms": "O17–H32", "length_ang": 1.179, "bond_order": 0.45}]}, {"point": "intermediate 2", "what": "an intermediate with the bond whole, and a new group other than water on the metal", "molecules": "ScSiH₁₂PO₁₂ + 2 H₂O", "free_energy_at_25_C_kJ_per_mol": {"ωB97M-V": -86.5, "PBE0-D3(BJ)": -78.2, "r²SCAN-D4": -89.0, "LC-ωPBE-D3(BJ)": -82.6, "ωB97M-V in C-PCM": -94.5}, "energy_without_thermal_terms_by_ωB97M-V_kJ_per_mol": -175.2, "centre": "Sc6", "centre's_charge": 1.36, "centre's_neighbours": [{"atoms": "Sc6–O5", "group": "OH(Si), which leaves", "length_ang": 2.311, "bond_order": 0.24, "charge": -0.88, "hydrogen_bonds_accepted": 0}, {"atoms": "Sc6–O7", "group": "OH₂", "length_ang": 2.213, "bond_order": 0.32, "charge": -0.71, "hydrogen_bonds_accepted": 0, "angle_from_the_leaving_atom": 77}, {"atoms": "Sc6–O8", "group": "OH", "length_ang": 1.933, "bond_order": 0.87, "charge": -0.87, "hydrogen_bonds_accepted": 0, "angle_from_the_leaving_atom": 164}, {"atoms": "Sc6–O9", "group": "OH₂", "length_ang": 2.217, "bond_order": 0.33, "charge": -0.71, "hydrogen_bonds_accepted": 0, "angle_from_the_leaving_atom": 78}, {"atoms": "Sc6–O12", "group": "O(P)", "length_ang": 2.031, "bond_order": 0.57, "charge": -0.98, "hydrogen_bonds_accepted": 0, "angle_from_the_leaving_atom": 88}, {"atoms": "Sc6–O15", "group": "OH₂", "length_ang": 2.177, "bond_order": 0.36, "charge": -0.72, "hydrogen_bonds_accepted": 0, "angle_from_the_leaving_atom": 88}]}, {"point": "saddle 3", "what": "Between the two ends of its descents, Sc6–O5 breaks.", "unstable_mode_per_cm": "56i", "that_mode_mostly_changes": ["O5–Sc6"], "free_energy_at_25_C_kJ_per_mol": {"ωB97M-V": -69.0, "PBE0-D3(BJ)": -67.8, "r²SCAN-D4": -76.1, "LC-ωPBE-D3(BJ)": -69.0, "ωB97M-V in C-PCM": -73.0}, "energy_without_thermal_terms_by_ωB97M-V_kJ_per_mol": -158.3, "centre": "Sc6", "centre's_charge": 1.41, "centre's_neighbours": [{"atoms": "Sc6–O5", "group": "OH(Si), which leaves", "length_ang": 3.172, "bond_order": 0.06, "charge": -0.91, "hydrogen_bonds_accepted": 0}, {"atoms": "Sc6–O7", "group": "OH₂", "length_ang": 2.175, "bond_order": 0.34, "charge": -0.71, "hydrogen_bonds_accepted": 0, "angle_from_the_leaving_atom": 70}, {"atoms": "Sc6–O8", "group": "OH", "length_ang": 1.915, "bond_order": 0.9, "charge": -0.86, "hydrogen_bonds_accepted": 0, "angle_from_the_leaving_atom": 170}, {"atoms": "Sc6–O9", "group": "OH₂", "length_ang": 2.16, "bond_order": 0.37, "charge": -0.72, "hydrogen_bonds_accepted": 0, "angle_from_the_leaving_atom": 82}, {"atoms": "Sc6–O10", "group": "O(P)", "length_ang": 2.017, "bond_order": 0.59, "charge": -0.97, "hydrogen_bonds_accepted": 0, "angle_from_the_leaving_atom": 77}, {"atoms": "Sc6–O15", "group": "OH₂", "length_ang": 2.155, "bond_order": 0.37, "charge": -0.72, "hydrogen_bonds_accepted": 0, "angle_from_the_leaving_atom": 72}]}, {"point": "the products' complex", "molecules": "ScH₁₀PO₉ + SiH₄O₄ + H₂O", "free_energy_at_25_C_kJ_per_mol": {"ωB97M-V": -88.6, "PBE0-D3(BJ)": -81.6, "r²SCAN-D4": -91.6, "LC-ωPBE-D3(BJ)": -84.8, "ωB97M-V in C-PCM": -92.5}, "energy_without_thermal_terms_by_ωB97M-V_kJ_per_mol": -176.9, "centre": "Sc6", "centre's_charge": 1.39, "centre's_neighbours": [{"atoms": "Sc6–O5", "group": "OH(Si), which leaves", "length_ang": 3.874, "bond_order": 0, "charge": -0.92, "hydrogen_bonds_accepted": 1}, {"atoms": "Sc6–O7", "group": "OH₂", "length_ang": 2.255, "bond_order": 0.29, "charge": -0.73, "hydrogen_bonds_accepted": 0}, {"atoms": "Sc6–O8", "group": "OH", "length_ang": 1.977, "bond_order": 0.72, "charge": -0.85, "hydrogen_bonds_accepted": 1}, {"atoms": "Sc6–O9", "group": "OH₂", "length_ang": 2.185, "bond_order": 0.35, "charge": -0.71, "hydrogen_bonds_accepted": 0}, {"atoms": "Sc6–O12", "group": "O(P)", "length_ang": 1.979, "bond_order": 0.65, "charge": -0.95, "hydrogen_bonds_accepted": 0}, {"atoms": "Sc6–O15", "group": "OH₂", "length_ang": 2.225, "bond_order": 0.3, "charge": -0.7, "hydrogen_bonds_accepted": 0}, {"atoms": "Sc6–O17", "group": "OH₂", "length_ang": 2.205, "bond_order": 0.34, "charge": -0.72, "hydrogen_bonds_accepted": 0}]}], "barrier": {"at_25_C_kJ_per_mol": {"ωB97M-V": 52.5, "PBE0-D3(BJ)": 47.3, "r²SCAN-D4": 46.0, "LC-ωPBE-D3(BJ)": 49.9, "ωB97M-V in C-PCM": 53.5}, "range_over_the_methods_kJ_per_mol": 7.5, "that_range_as_percent_of_ωB97M-V's_barrier": 14, "by_ωB97M-V_it_runs": "from intermediate 1 to saddle 3", "its_parts_by_ωB97M-V_kJ_per_mol": {"energy_in_a_vacuum": -45.4, "the_continuum": 95.4, "zero_point_energy": -0.6, "thermal_enthalpy": -3.4, "minus_T_times_entropy": 6.5}, "the_same_rise_by_the_structures'_B3LYP-D4_kJ_per_mol": 54.3}, "rates": [{"celsius": 25, "barrier_by_ωB97M-V_kJ_per_mol": 52.5, "log10_of_the_rate_per_second_with_1_mol_per_L_of_etchant": {"ωB97M-V": 3.6, "PBE0-D3(BJ)": 4.5, "r²SCAN-D4": 4.7, "LC-ωPBE-D3(BJ)": 4.0, "ωB97M-V in C-PCM": 3.4}}, {"celsius": 80, "barrier_by_ωB97M-V_kJ_per_mol": 53.5, "log10_of_the_rate_per_second_with_1_mol_per_L_of_etchant": {"ωB97M-V": 5.0, "PBE0-D3(BJ)": 5.7, "r²SCAN-D4": 5.9, "LC-ωPBE-D3(BJ)": 5.3, "ωB97M-V in C-PCM": 4.8}}, {"celsius": 160, "barrier_by_ωB97M-V_kJ_per_mol": 55.2, "log10_of_the_rate_per_second_with_1_mol_per_L_of_etchant": {"ωB97M-V": 6.3, "PBE0-D3(BJ)": 6.9, "r²SCAN-D4": 7.1, "LC-ωPBE-D3(BJ)": 6.6, "ωB97M-V in C-PCM": 6.2}}], "another_path": {"mechanism": "binding first: the metal takes a new group, beside its waters or in place of one, and the bond breaks afterwards", "points": ["the reactants' complex", "saddle 1", "intermediate 1", {"point": "saddle 4", "what": "Between the two ends of its descents, Sc6–O14 forms.", "unstable_mode_per_cm": "128i", "that_mode_mostly_changes": ["Sc6–O14"], "free_energy_at_25_C_kJ_per_mol": {"ωB97M-V": -97.1, "PBE0-D3(BJ)": -85.0, "r²SCAN-D4": -97.0, "LC-ωPBE-D3(BJ)": -91.0, "ωB97M-V in C-PCM": -101.5}, "energy_without_thermal_terms_by_ωB97M-V_kJ_per_mol": -197.4, "centre": "Sc6", "centre's_charge": 1.38, "centre's_neighbours": [{"atoms": "Sc6–O5", "group": "O(Si), which leaves", "length_ang": 1.973, "bond_order": 0.69, "charge": -0.98, "hydrogen_bonds_accepted": 0}, {"atoms": "Sc6–O7", "group": "OH₂", "length_ang": 2.227, "bond_order": 0.32, "charge": -0.69, "hydrogen_bonds_accepted": 0, "angle_from_the_leaving_atom": 96}, {"atoms": "Sc6–O8", "group": "OH₂", "length_ang": 2.228, "bond_order": 0.31, "charge": -0.71, "hydrogen_bonds_accepted": 0, "angle_from_the_leaving_atom": 93}, {"atoms": "Sc6–O9", "group": "OH₂", "length_ang": 2.2, "bond_order": 0.34, "charge": -0.72, "hydrogen_bonds_accepted": 0, "angle_from_the_leaving_atom": 178}, {"atoms": "Sc6–O10", "group": "O(P)", "length_ang": 2.087, "bond_order": 0.48, "charge": -0.98, "hydrogen_bonds_accepted": 1, "angle_from_the_leaving_atom": 98}, {"atoms": "Sc6–O14", "group": "O(P)", "length_ang": 2.751, "bond_order": 0.13, "charge": -1.05, "hydrogen_bonds_accepted": 2, "angle_from_the_leaving_atom": 82}, {"atoms": "Sc6–O16", "group": "OH₂", "length_ang": 2.21, "bond_order": 0.34, "charge": -0.7, "hydrogen_bonds_accepted": 0, "angle_from_the_leaving_atom": 89}]}, {"point": "intermediate 3", "what": "an intermediate with the bond whole, and a new group other than water on the metal", "molecules": "ScSiH₁₀PO₁₁ + 3 H₂O", "free_energy_at_25_C_kJ_per_mol": {"ωB97M-V": -113.7, "PBE0-D3(BJ)": -109.2, "r²SCAN-D4": -116.9, "LC-ωPBE-D3(BJ)": -110.5, "ωB97M-V in C-PCM": -123.4}, "energy_without_thermal_terms_by_ωB97M-V_kJ_per_mol": -208.4, "centre": "Sc6", "centre's_charge": 1.37, "centre's_neighbours": [{"atoms": "Sc6–O5", "group": "O(Si), which leaves", "length_ang": 1.977, "bond_order": 0.69, "charge": -0.98, "hydrogen_bonds_accepted": 0}, {"atoms": "Sc6–O7", "group": "OH₂", "length_ang": 2.163, "bond_order": 0.36, "charge": -0.72, "hydrogen_bonds_accepted": 0, "angle_from_the_leaving_atom": 90}, {"atoms": "Sc6–O8", "group": "OH₂", "length_ang": 2.206, "bond_order": 0.33, "charge": -0.72, "hydrogen_bonds_accepted": 0, "angle_from_the_leaving_atom": 169}, {"atoms": "Sc6–O9", "group": "OH₂", "length_ang": 2.189, "bond_order": 0.34, "charge": -0.69, "hydrogen_bonds_accepted": 0, "angle_from_the_leaving_atom": 89}, {"atoms": "Sc6–O13", "group": "O(P)", "length_ang": 2.147, "bond_order": 0.42, "charge": -0.99, "hydrogen_bonds_accepted": 1, "angle_from_the_leaving_atom": 98}, {"atoms": "Sc6–O14", "group": "O(P)", "length_ang": 2.111, "bond_order": 0.47, "charge": -1.01, "hydrogen_bonds_accepted": 0, "angle_from_the_leaving_atom": 97}]}, {"point": "saddle 5", "what": "Between the two ends of its descents, H30 moves from O16 to O5 and H32 moves from O8 to O16.", "unstable_mode_per_cm": "659i", "that_mode_mostly_changes": ["O5–H30", "O16–H30"], "free_energy_at_25_C_kJ_per_mol": {"ωB97M-V": -73.8, "PBE0-D3(BJ)": -75.9, "r²SCAN-D4": -87.7, "LC-ωPBE-D3(BJ)": -76.9, "ωB97M-V in C-PCM": -82.3}, "energy_without_thermal_terms_by_ωB97M-V_kJ_per_mol": -151.4, "centre": "Sc6", "centre's_charge": 1.37, "centre's_neighbours": [{"atoms": "Sc6–O5", "group": "O(Si), which leaves", "length_ang": 2.131, "bond_order": 0.42, "charge": -0.94, "hydrogen_bonds_accepted": 1}, {"atoms": "Sc6–O7", "group": "OH₂", "length_ang": 2.2, "bond_order": 0.33, "charge": -0.69, "hydrogen_bonds_accepted": 0, "angle_from_the_leaving_atom": 85}, {"atoms": "Sc6–O8", "group": "OH", "length_ang": 2.008, "bond_order": 0.65, "charge": -0.85, "hydrogen_bonds_accepted": 1, "angle_from_the_leaving_atom": 88}, {"atoms": "Sc6–O9", "group": "OH₂", "length_ang": 2.159, "bond_order": 0.39, "charge": -0.71, "hydrogen_bonds_accepted": 0, "angle_from_the_leaving_atom": 169}, {"atoms": "Sc6–O10", "group": "O(P)", "length_ang": 2.123, "bond_order": 0.45, "charge": -0.99, "hydrogen_bonds_accepted": 1, "angle_from_the_leaving_atom": 98}, {"atoms": "Sc6–O14", "group": "O(P)", "length_ang": 2.205, "bond_order": 0.36, "charge": -1.02, "hydrogen_bonds_accepted": 1, "angle_from_the_leaving_atom": 89}], "other_changing_bonds": [{"atoms": "O5–H30", "length_ang": 1.261, "bond_order": 0.36}, {"atoms": "O8–H32", "length_ang": 1.493, "bond_order": 0.21}, {"atoms": "O16–H30", "length_ang": 1.166, "bond_order": 0.46}, {"atoms": "O16–H32", "length_ang": 1.046, "bond_order": 0.62}]}, {"point": "intermediate 4", "what": "an intermediate with the bond whole, and a new group other than water on the metal", "molecules": "ScSiH₁₂PO₁₂ + 2 H₂O", "free_energy_at_25_C_kJ_per_mol": {"ωB97M-V": -91.7, "PBE0-D3(BJ)": -78.6, "r²SCAN-D4": -94.1, "LC-ωPBE-D3(BJ)": -85.7, "ωB97M-V in C-PCM": -97.1}, "energy_without_thermal_terms_by_ωB97M-V_kJ_per_mol": -181.7, "centre": "Sc6", "centre's_charge": 1.34, "centre's_neighbours": [{"atoms": "Sc6–O5", "group": "OH(Si), which leaves", "length_ang": 2.291, "bond_order": 0.26, "charge": -0.86, "hydrogen_bonds_accepted": 0}, {"atoms": "Sc6–O7", "group": "OH₂", "length_ang": 2.258, "bond_order": 0.3, "charge": -0.72, "hydrogen_bonds_accepted": 0, "angle_from_the_leaving_atom": 84}, {"atoms": "Sc6–O8", "group": "OH", "length_ang": 1.984, "bond_order": 0.72, "charge": -0.85, "hydrogen_bonds_accepted": 1, "angle_from_the_leaving_atom": 174}, {"atoms": "Sc6–O9", "group": "OH₂", "length_ang": 2.277, "bond_order": 0.29, "charge": -0.7, "hydrogen_bonds_accepted": 0, "angle_from_the_leaving_atom": 83}, {"atoms": "Sc6–O10", "group": "O(P)", "length_ang": 2.156, "bond_order": 0.44, "charge": -1.02, "hydrogen_bonds_accepted": 0, "angle_from_the_leaving_atom": 94}, {"atoms": "Sc6–O14", "group": "O(P)", "length_ang": 2.192, "bond_order": 0.39, "charge": -1.01, "hydrogen_bonds_accepted": 1, "angle_from_the_leaving_atom": 83}, {"atoms": "Sc6–O17", "group": "OH₂", "length_ang": 2.272, "bond_order": 0.28, "charge": -0.7, "hydrogen_bonds_accepted": 0, "angle_from_the_leaving_atom": 85}]}, {"point": "saddle 6", "what": "Between the two ends of its descents, Sc6–O5 breaks.", "unstable_mode_per_cm": "102i", "that_mode_mostly_changes": ["O5–Sc6"], "free_energy_at_25_C_kJ_per_mol": {"ωB97M-V": -57.5, "PBE0-D3(BJ)": -50.7, "r²SCAN-D4": -61.0, "LC-ωPBE-D3(BJ)": -55.3, "ωB97M-V in C-PCM": -47.0}, "energy_without_thermal_terms_by_ωB97M-V_kJ_per_mol": -147.9, "centre": "Sc6", "centre's_charge": 1.41, "centre's_neighbours": [{"atoms": "Sc6–O5", "group": "OH(Si), which leaves", "length_ang": 2.788, "bond_order": 0.12, "charge": -0.88, "hydrogen_bonds_accepted": 1}, {"atoms": "Sc6–O7", "group": "OH₂", "length_ang": 2.217, "bond_order": 0.31, "charge": -0.71, "hydrogen_bonds_accepted": 0, "angle_from_the_leaving_atom": 62}, {"atoms": "Sc6–O8", "group": "OH₂", "length_ang": 2.239, "bond_order": 0.31, "charge": -0.69, "hydrogen_bonds_accepted": 0, "angle_from_the_leaving_atom": 135}, {"atoms": "Sc6–O9", "group": "OH₂", "length_ang": 2.161, "bond_order": 0.4, "charge": -0.71, "hydrogen_bonds_accepted": 0, "angle_from_the_leaving_atom": 134}, {"atoms": "Sc6–O10", "group": "O(P)", "length_ang": 2.073, "bond_order": 0.55, "charge": -1.02, "hydrogen_bonds_accepted": 0, "angle_from_the_leaving_atom": 111}, {"atoms": "Sc6–O14", "group": "O(P)", "length_ang": 2.062, "bond_order": 0.53, "charge": -0.99, "hydrogen_bonds_accepted": 1, "angle_from_the_leaving_atom": 74}, {"atoms": "Sc6–O17", "group": "OH₂", "length_ang": 2.194, "bond_order": 0.34, "charge": -0.71, "hydrogen_bonds_accepted": 0, "angle_from_the_leaving_atom": 74}], "other_imaginary_modes_counted_as_real_per_cm": ["16i"]}, "the products' complex"], "barrier_at_25_C_kJ_per_mol": {"ωB97M-V": 64.0, "PBE0-D3(BJ)": 64.5, "r²SCAN-D4": 61.1, "LC-ωPBE-D3(BJ)": 63.6, "ωB97M-V in C-PCM": 79.5}}, "net_reaction": {"about": "That bond's reaction with the neutral reagent, between separate molecules in the continuum with no explicit water, each at 1 mol/L but for water, which is pure. Against eight measured equilibria, ωB97M-V's net reactions are 28 kJ/mol (109%) too favourable for the four in which HF replaces a borate's OH, and 6 (47%) off on average for the rest.", "smiles": "O=P(O)(O)O + O[Si](O)(O)[O][Sc]([OH])([OH])<-[OH2] >> O=P(O)(O)[O][Sc]([OH])([OH])<-[OH2] + O[Si](O)(O)O", "free_energy_at_25_C_kJ_per_mol": {"ωB97M-V": -40.0, "PBE0-D3(BJ)": -42.3, "r²SCAN-D4": -41.5, "LC-ωPBE-D3(BJ)": -43.5, "CCSD(T)": -39.7, "ωB97M-V in C-PCM": -28.4}, "energy_without_thermal_terms_by_ωB97M-V_kJ_per_mol": -35.5}, "starts_in_the_search": 10081, "series": ["M(OH)₂(H₂O)–OSi(OH)₃, in which what changes is the element M", "Sc(OH)₂(H₂O)–OSi(OH)₃ with each etchant"], "structures_ang": {"the separate cluster": ["O -0.132 0.197 2.012", "Si 0.941 1.092 1.107", "O 0.708 2.700 1.350", "O 2.470 0.918 1.681", "O 0.716 0.595 -0.393", "Sc -0.360 -0.673 -1.479", "O 0.755 -2.048 -2.282", "O -1.607 0.225 -2.665", "O -1.371 -1.436 0.277", "H -0.171 0.307 2.974", "H -0.132 3.085 1.061", "H 2.876 0.041 1.634", "H 0.630 -2.492 -3.133", "H -1.900 -0.051 -3.544", "H -2.337 -1.528 0.316", "H -1.086 -0.931 1.083"], "the reactants' complex": ["O -0.370 -2.511 -2.001", "Si -1.527 -2.106 -0.907", "O -2.341 -0.775 -1.449", "O -2.563 -3.372 -0.750", "O -0.916 -1.798 0.555", "Sc -0.054 -0.372 1.567", "O 1.011 1.379 2.366", "O 0.828 -1.639 3.110", "O -1.576 0.012 3.100", "O 1.167 -0.306 -2.182", "P 0.412 0.960 -2.624", "O -0.948 0.626 -3.214", "O 1.310 1.685 -3.772", "O 0.355 2.011 -1.515", "O -1.155 1.062 0.387", "O 1.673 -0.488 0.306", "O 2.194 2.566 0.337", "H 0.266 -1.765 -2.176", "H -1.885 -0.253 -2.177", "H -3.063 -3.649 -1.532", "H 1.471 1.930 1.659", "H 1.434 -1.273 3.775", "H -1.809 -0.673 3.748", "H -2.406 0.451 2.851", "H 0.517 1.994 2.930", "H 1.153 -2.530 2.898", "H 1.422 1.139 -4.567", "H -0.573 1.514 -0.311", "H -1.829 0.587 -0.148", "H 2.426 0.092 0.500", "H 1.506 -0.409 -0.708", "H 1.557 2.386 -0.412", "H 2.313 3.527 0.356"], "saddle 1": ["O -0.299 -2.712 -1.950", "Si -1.587 -2.161 -1.084", "O -2.510 -1.176 -2.023", "O -2.509 -3.452 -0.649", "O -1.096 -1.418 0.259", "Sc -0.108 -0.119 1.292", "O 1.143 1.452 2.192", "O 0.699 -1.578 2.753", "O -1.421 0.033 3.062", "O 1.259 -0.521 -2.232", "P 0.457 0.779 -2.390", "O -0.849 0.588 -3.132", "O 1.379 1.826 -3.229", "O 0.307 1.479 -1.033", "O -1.482 1.518 0.734", "O 1.734 -0.735 0.305", "O 2.351 2.641 0.189", "H 0.353 -1.988 -2.148", "H -1.971 -0.475 -2.489", "H -2.930 -3.965 -1.355", "H 1.659 2.009 1.532", "H 0.814 -1.325 3.684", "H -1.642 -0.746 3.598", "H -2.233 0.562 3.000", "H 0.719 2.067 2.810", "H 1.519 -2.026 2.490", "H 1.555 1.533 -4.138", "H -1.012 1.717 -0.131", "H -2.387 1.251 0.510", "H 2.541 -0.253 0.545", "H 1.652 -0.679 -0.708", "H 1.619 2.269 -0.382", "H 2.273 3.604 0.119"], "intermediate 1": ["O -1.467 -0.805 2.614", "Si -1.237 0.766 2.190", "O -2.604 1.452 1.587", "O -1.027 1.615 3.591", "O -0.007 0.896 1.163", "Sc 0.927 0.676 -0.534", "O 2.159 0.826 -2.422", "O -0.487 1.871 -1.694", "O 2.039 2.560 -0.124", "O 0.056 -1.019 -1.158", "P -0.969 -2.097 -0.724", "O -2.382 -1.666 -1.044", "O -0.610 -3.415 -1.602", "O -0.734 -2.545 0.708", "O 1.795 -2.521 1.546", "O 2.633 -0.424 0.233", "O -2.863 0.908 -1.087", "H -1.213 -1.479 1.928", "H -2.777 1.301 0.627", "H -0.367 1.278 4.215", "H 2.803 0.125 -2.610", "H -0.462 2.834 -1.579", "H 2.871 2.793 -0.567", "H 2.093 2.916 0.777", "H 1.698 0.994 -3.260", "H -1.436 1.586 -1.535", "H -0.773 -3.298 -2.552", "H 2.214 -3.353 1.282", "H 0.848 -2.587 1.232", "H 2.380 -1.253 0.753", "H 3.289 0.055 0.763", "H -2.728 -0.091 -1.115", "H -3.662 1.101 -1.600"], "saddle 2": ["O 0.935 2.701 -2.377", "Si 1.090 1.158 -1.843", "O 0.455 0.169 -2.974", "O 2.704 0.926 -1.583", "O 0.423 0.885 -0.387", "Sc 0.782 -0.687 1.107", "O 2.798 0.259 1.044", "O 1.372 -1.812 2.585", "O -0.038 0.752 2.532", "O -2.371 -3.302 -0.524", "P -1.656 -1.874 -0.791", "O -0.957 -1.610 0.561", "O -0.626 -2.051 -1.905", "O -2.723 -0.843 -1.096", "O 1.612 -1.965 -0.506", "O -2.466 1.913 2.253", "O -1.921 1.485 -0.354", "H 0.133 2.943 -2.863", "H 0.022 -0.666 -2.639", "H 3.351 1.088 -2.285", "H 3.543 -0.269 1.372", "H 2.044 -1.696 3.269", "H 0.053 0.509 3.466", "H -0.919 1.199 2.445", "H -2.876 -3.626 -1.289", "H 3.036 0.547 0.131", "H -3.199 1.414 2.650", "H 0.890 -2.145 -1.174", "H 2.415 -1.727 -0.993", "H -2.215 1.669 0.574", "H -2.577 2.828 2.558", "H -0.770 1.231 -0.326", "H -2.339 0.597 -0.638"], "intermediate 2": ["O -0.046 3.157 -1.670", "Si 0.368 1.598 -1.428", "O -0.320 0.608 -2.513", "O 1.999 1.451 -1.403", "O -0.131 1.231 0.102", "Sc 0.434 -0.523 1.498", "O 2.342 0.575 1.263", "O 1.172 -1.605 2.920", "O -0.532 0.880 2.917", "O -3.000 -2.869 0.040", "P -2.256 -1.446 -0.187", "O -1.369 -1.355 1.076", "O -1.384 -1.561 -1.437", "O -3.294 -0.349 -0.246", "O 1.032 -1.633 -0.277", "O 3.044 -0.960 -2.021", "O -2.457 1.746 1.140", "H 0.067 3.558 -2.545", "H -0.770 -0.218 -2.157", "H 2.409 0.622 -1.757", "H 3.173 0.117 1.466", "H 0.746 -2.233 3.519", "H -0.765 0.526 3.790", "H -1.351 1.281 2.544", "H -3.656 -3.071 -0.647", "H 2.461 1.001 0.384", "H 3.971 -1.083 -1.760", "H 0.235 -1.770 -0.858", "H 1.804 -1.459 -0.864", "H -2.904 0.998 0.642", "H 2.972 -1.344 -2.910", "H -1.027 1.578 0.406", "H -2.968 2.551 0.973"], "saddle 3": ["O 0.761 2.220 3.204", "Si 0.513 0.997 2.145", "O 2.008 0.354 1.914", "O -0.553 -0.068 2.765", "O 0.023 1.507 0.670", "Sc 0.567 -0.561 -1.673", "O 2.447 0.014 -0.744", "O 1.143 -1.614 -3.166", "O 0.462 -1.971 -0.040", "O -1.443 -0.598 -1.512", "P -2.418 -0.405 -0.319", "O -3.872 -0.873 -0.829", "O -1.979 -1.287 0.842", "O -2.569 1.065 0.020", "O 0.421 1.407 -2.538", "O -1.776 2.724 -1.966", "O 2.232 -2.326 2.028", "H 0.009 2.783 3.443", "H 2.133 -0.611 2.101", "H -1.123 -0.558 2.109", "H 2.403 0.223 0.226", "H 0.623 -2.053 -3.853", "H 1.138 -2.146 0.657", "H -0.425 -1.906 0.406", "H -0.950 1.511 0.476", "H 2.986 0.708 -1.157", "H -3.934 -1.824 -1.018", "H -0.409 1.949 -2.347", "H 1.175 2.017 -2.519", "H -2.409 2.711 -2.699", "H -2.169 2.140 -1.264", "H 1.877 -2.824 2.781", "H 3.109 -2.705 1.855"], "the products' complex": ["O -1.833 0.790 -2.498", "Si -2.166 1.998 -1.470", "O -3.531 2.729 -2.012", "O -1.006 3.173 -1.417", "O -2.331 1.471 0.065", "Sc 0.334 -1.332 -0.142", "O 0.686 -2.009 1.980", "O -0.025 -1.082 -2.070", "O -1.732 -1.089 0.526", "O 1.956 1.646 2.183", "P 0.817 1.789 1.204", "O 0.712 0.570 0.249", "O 1.209 3.029 0.242", "O -0.550 2.078 1.808", "O -0.144 -3.494 -0.368", "O 3.071 -0.760 2.175", "O 2.491 -1.777 -0.245", "H -1.131 0.092 -2.314", "H -4.239 2.178 -2.376", "H -0.814 3.664 -2.230", "H 1.541 -1.642 2.318", "H -1.664 1.773 0.784", "H -2.399 -1.717 0.211", "H -2.085 -0.173 0.348", "H 0.004 -1.759 2.623", "H 0.192 -4.153 0.260", "H 0.484 3.199 -0.405", "H 2.946 -1.407 0.557", "H -0.149 -3.919 -1.240", "H 2.728 0.182 2.209", "H 3.838 -0.808 2.763", "H -0.183 -1.800 -2.699", "H 2.970 -1.442 -1.020"], "saddle 4": ["O 1.012 3.237 0.233", "Si 1.947 2.044 -0.395", "O 2.696 1.287 0.882", "O 3.047 2.867 -1.298", "O 1.098 0.959 -1.219", "Sc -0.446 -0.233 -0.920", "O -0.889 -0.585 -3.075", "O -1.928 1.373 -1.354", "O -2.221 -1.493 -0.597", "O -0.056 -0.722 1.070", "P -0.517 0.425 2.027", "O -1.522 -0.032 3.049", "O 0.784 0.888 2.850", "O -0.958 1.561 1.102", "O 2.510 -1.468 0.716", "O 0.856 -1.953 -1.398", "O -3.204 -1.760 1.847", "H 0.199 2.842 0.635", "H 2.838 0.316 0.786", "H 3.771 2.367 -1.702", "H -1.759 -0.342 -3.430", "H -1.878 1.825 -0.482", "H -2.609 -1.625 0.320", "H -2.964 -1.471 -1.219", "H -0.651 -1.428 -3.492", "H 2.964 -2.086 1.309", "H 1.545 1.114 2.258", "H -3.047 -2.646 2.208", "H 1.616 -1.309 1.106", "H 0.450 -2.835 -1.410", "H 1.602 -1.997 -0.752", "H -1.680 2.033 -2.022", "H -2.608 -1.154 2.366"], "intermediate 3": ["O 2.802 -2.722 -0.904", "Si 1.352 -2.012 -1.203", "O 0.322 -3.026 -2.017", "O 1.668 -0.699 -2.162", "O 0.643 -1.638 0.173", "Sc -0.199 -0.209 1.249", "O -2.151 -0.868 0.591", "O -1.298 1.062 2.677", "O 0.190 -1.383 3.055", "O 2.222 1.711 -0.958", "P 1.161 1.953 0.211", "O 1.150 3.420 0.509", "O -0.202 1.343 -0.235", "O 1.499 1.034 1.415", "O -0.769 3.658 2.453", "O -0.683 0.535 -2.733", "O -2.166 -1.651 -1.924", "H 3.393 -2.905 -1.650", "H 0.568 -3.321 -2.907", "H 2.151 0.813 -1.377", "H -2.931 -0.314 0.750", "H -1.134 2.052 2.631", "H 0.849 -2.096 3.064", "H 0.186 -0.990 3.943", "H -2.208 -1.194 -0.363", "H -0.046 3.676 1.774", "H -0.575 0.981 -1.851", "H -1.428 -2.294 -1.989", "H -0.374 4.026 3.258", "H 0.868 -0.278 -2.568", "H -0.818 1.237 -3.387", "H -2.250 0.940 2.816", "H -1.791 -0.842 -2.343"], "saddle 5": ["O 0.224 2.958 0.727", "Si 1.235 2.243 -0.340", "O 2.473 1.522 0.479", "O 1.772 3.467 -1.281", "O 0.455 1.083 -1.181", "Sc -0.880 -0.424 -0.482", "O -2.466 0.963 -1.115", "O -0.490 -1.469 -2.151", "O -2.527 -1.697 0.091", "O 0.440 -1.386 0.875", "P 0.110 -0.519 2.132", "O -0.438 -1.279 3.301", "O 1.442 0.199 2.640", "O -0.839 0.535 1.504", "O -2.848 -2.295 2.627", "O 1.121 0.065 -3.259", "O 2.906 -0.994 -0.307", "H -0.311 2.288 1.211", "H 2.777 0.638 0.124", "H 2.589 3.351 -1.787", "H -3.326 0.969 -0.663", "H -0.613 -2.417 -2.297", "H -2.728 -1.925 1.053", "H -3.351 -1.772 -0.414", "H -2.235 1.892 -1.279", "H -1.986 -1.934 2.970", "H 1.892 0.749 1.949", "H 3.611 -1.450 0.176", "H -3.537 -1.770 3.063", "H 0.902 0.666 -2.284", "H 2.042 -0.244 -3.231", "H 0.515 -0.741 -2.981", "H 2.067 -1.272 0.131"], "intermediate 4": ["O -0.521 4.034 -0.417", "Si 0.015 2.709 0.365", "O -0.872 2.416 1.703", "O 1.599 2.886 0.699", "O -0.243 1.421 -0.652", "Sc -0.350 -0.819 -0.183", "O 0.833 -1.037 -2.094", "O -0.641 -2.750 0.166", "O -1.818 -0.845 -1.922", "O 1.712 -0.942 0.436", "P 1.525 -0.389 1.868", "O 1.873 -1.521 2.929", "O 2.356 0.817 2.212", "O -0.011 -0.137 1.873", "O 0.517 -3.691 2.348", "O 0.421 1.432 -3.231", "O -2.413 -0.345 0.642", "H 1.769 -1.117 -1.850", "H -0.697 1.505 2.043", "H 1.985 2.169 1.281", "H 0.776 -0.241 -2.673", "H 0.061 -3.394 1.501", "H -1.539 -1.316 -2.724", "H -2.730 -1.131 -1.753", "H -0.009 1.542 -1.614", "H 1.385 -2.389 2.746", "H -0.188 4.909 -0.167", "H -2.901 0.385 0.228", "H 1.091 -4.427 2.088", "H -0.292 1.572 -3.875", "H -2.366 -0.122 1.585", "H -1.486 -3.177 -0.029", "H 1.157 1.992 -3.529"], "saddle 6": ["O 2.716 1.837 0.804", "Si 1.395 2.516 0.154", "O 1.774 3.926 -0.583", "O 0.216 2.791 1.260", "O 0.837 1.509 -1.029", "Sc -0.152 -0.986 -0.273", "O 1.547 -0.919 -1.697", "O -0.275 -3.009 -1.227", "O -2.054 -1.687 0.477", "O 1.103 -1.883 1.112", "P 0.932 -0.796 2.243", "O 0.297 -1.377 3.493", "O 2.230 -0.052 2.516", "O -0.087 0.140 1.453", "O -2.136 -2.261 3.017", "O -1.000 2.178 -2.885", "O -1.412 -0.315 -1.939", "H 2.361 -1.386 -1.452", "H 2.098 4.667 -0.049", "H -0.113 1.915 1.578", "H 1.759 0.039 -1.720", "H -0.567 -3.746 -0.665", "H -2.569 -2.342 -0.018", "H -2.138 -1.918 1.460", "H 0.210 1.869 -1.703", "H -1.221 -1.923 3.269", "H 2.569 1.096 1.482", "H -2.330 -0.618 -2.012", "H -2.762 -1.703 3.501", "H -1.653 2.869 -2.692", "H -1.362 0.576 -2.369", "H 0.503 -3.335 -1.707", "H -0.716 2.330 -3.801"]}, "run_times": ["search by a learned potential (OrbMol-v2) plus a model of solvation (33 atoms): 1,238 s on 32 vCPUs (AMD EPYC).", "convergence of saddles, with the descents to their ends, by B3LYP-D4 in C-PCM water, in PySCF, 7 runs (33 atoms): 817 to 6,222 s each on 16 vCPUs (AMD EPYC, Intel Xeon).", "relaxation of the lowest candidates by B3LYP-D4 in C-PCM water, in PySCF, 9 runs (33 atoms): 624 to 1,181 s each on 16 vCPUs (AMD EPYC).", "search by a learned potential (OrbMol-v2) plus a model of solvation, 7 runs (15 to 33 atoms): 103 to 2,612 s each on 16 vCPUs (AMD EPYC, Intel Xeon).", "vibrations by B3LYP-D4 in C-PCM water, in PySCF, 13 runs (33 atoms): 1,328 to 2,649 s each on 32 vCPUs (AMD EPYC, Intel Xeon).", "def2-TZVPD single points in PySCF, in four functionals in SMD water, and in ωB97M-V also in C-PCM and a vacuum, 15 runs (33 atoms): 1,197 to 2,433 s each on 8 vCPUs (AMD EPYC, Intel Xeon).", "relaxation of the lowest candidates by B3LYP-D4 in C-PCM water, in PySCF, 2 runs (15 to 16 atoms): 249 to 270 s each on 8 vCPUs (AMD EPYC, Intel Xeon).", "vibrations by B3LYP-D4 in C-PCM water, in PySCF, 4 runs (15 to 17 atoms): 191 to 265 s each on 16 vCPUs (AMD EPYC, Intel Xeon).", "relaxation of the lowest candidates by B3LYP-D4 in C-PCM water, in PySCF, 4 runs (8 to 17 atoms): 57 to 276 s each on 4 vCPUs (AMD EPYC, Intel Xeon).", "def2-TZVPD single points in PySCF, in four functionals in SMD water, and in ωB97M-V also in C-PCM and a vacuum, 6 runs (8 to 17 atoms): 118 to 438 s each on 4 vCPUs (AMD EPYC, Intel Xeon).", "search by a learned potential (OrbMol-v2) plus a model of solvation, 2 runs (8 to 9 atoms): 161 to 208 s each on 4 vCPUs (AMD EPYC).", "vibrations by B3LYP-D4 in C-PCM water, in PySCF, 2 runs (8 to 9 atoms): 62 to 79 s each on 4 vCPUs (AMD EPYC)."]}